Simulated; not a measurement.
{"formula": "WTe2", "space_group": "P2_1/m", "property": "plasma frequency and Fermi velocity", "method": {"name": "r²SCAN+rVV10", "program": "The DFT code and BoltzTraP2 26.3.1", "known_error": "In our tests on 28 metals, its plasma frequencies missed the measured ones by 13% in the median and were mostly too high, most of all in the magnets Fe and FeSn, at 1.7 and 2.6 times the measured."}, "notes": ["BoltzTraP2 interpolated the bands from 10166 irreducible k-points. The sums over the Fermi surface are at 300 K, without spin–orbit coupling. The plasma frequency is Drude's, unscreened. All electrons are taken to have one mean free path λ, which isn't calculated. Correlations that make electrons heavier are left out."], "caution": "Some of these results are doubtful; see the notes after them.", "structure": {"cell": {"a": 6.277, "b": 3.5, "c": 14.393, "beta": 91.55}, "sites": [["W", "2e", 0.1781, 0.25, 0.0075], ["W", "2e", 0.6772, 0.25, 0.4927], ["Te", "2e", 0.0673, 0.25, 0.3988], ["Te", "2e", 0.4287, 0.25, 0.6445], ["Te", "2e", 0.5804, 0.25, 0.1011], ["Te", "2e", 0.9118, 0.25, 0.8555]], "relaxed_in": "r²SCAN+rVV10", "starting_structure": "a calculated one from the Alexandria database"}, "values": {"plasma_frequency_eV": 0.88, "rms_fermi_velocity_1e5_m_per_s": 2.45, "resistivity_times_mean_free_path_1e-16_ohm_m2": 178, "lowest_plasma_frequency_eV": 0.51, "highest_plasma_frequency_eV": 1.05, "resistivity_times_mean_free_path_along_best_axis_1e-16_ohm_m2": 133, "resistivity_times_mean_free_path_along_worst_axis_1e-16_ohm_m2": 456}, "ground_state": {"method": "r²SCAN+rVV10", "program": "dft", "energy_above_hull_meV_per_atom": 0, "magnetic_order": "none"}, "notes_on_the_results": {"notes": ["The plasma frequency is 1.05 eV along b, 0.98 along a and 0.51 along c, with a root mean square of 0.88. On their own k-mesh, these sums have 0.13 states per eV and atom at the Fermi level.", "The resistivity times λ is 133 × 10⁻¹⁶ Ω m² along a, 139 along b and 456 along c, with a harmonic mean of 178.", "In this method it has few carriers, whose number rests on a slight overlap of the bands, so these figures are only rough.", "The remaining notes are on the crystal's structure and ground state.", "The ground state's bands, in r²SCAN+rVV10, touch or overlap only slightly, and that functional can close a real gap."]}, "run_times": {"this_property": ["r²SCAN+rVV10 single point with band energies, 20 runs (12 atoms, 144 k-points): from 14 s (bands at 72 k-points) to 69 s (bands at 1,271 k-points) on 16 vCPUs, summing to 15 min.", "BoltzTraP2, band interpolation and Boltzmann transport, 4 runs (12 atoms, 6 bands): from 2 s (188 irreducible k-points) to 10 s (1,356 irreducible k-points) on 4 vCPUs (AMD EPYC), summing to 18 s.", "BoltzTraP2, band interpolation and Boltzmann transport, 2 runs (12 atoms, 6 bands): 26 s (3,610 irreducible k-points) and 4.7 min (10,166 irreducible k-points) on 32 vCPUs (AMD EPYC).", "Together these used 6.8 vCPU-hours."]}}